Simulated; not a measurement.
{"formula": "Zr2Ti2GeSi", "space_group": "P4mm", "property": "relaxed structure and formation energy", "method": {"name": "r²SCAN", "program": "dft", "known_error": "On alloys and other crystals with few anions or none in our tests, it missed measured formation enthalpies by 0.05 eV per atom and volumes by 1.5% on average. Its competing phases and elements may have used any of our builds. Put on one zero, their energies agreed within 0.13 meV per atom in nine of ten, but about one magnetic run in fifty ended in another state."}, "notes": ["A learned potential took the relaxation's first steps, and DFT finished it. No distortion of lower symmetry was looked for, except any that an order of spins or orbitals brings, so the crystal may be unstable against one.", "The hull is built from a list of measured and predicted phases of these elements, in the same method. Most of those were relaxed by a learned potential and then loosely by DFT, which in a few left the potential's cell as it was.", "In our tests the cohesive energies of 22 transition metals missed by 0.4 eV per atom on average, and a compound carries its elements' errors in proportion.", "The states at the Fermi level are averaged over about 0.1 eV.", "A label such as Zr1 counts that element's sites, in the structure's order.", "Our list of phases has no other structure of this formula, so none was compared.", "r²SCAN can give a metal moments that are too large, or that the real one lacks, and can choose the wrong order."], "caution": "Some of these results are doubtful; see the notes after them.", "values": {"formation_energy_eV_per_atom": -0.831, "energy_above_hull_meV_per_atom": 16, "cohesive_energy_eV_per_atom": 5.71, "band_gap_eV": 0.0, "states_at_fermi_level_per_eV_per_atom": 0.56, "unenhanced_sommerfeld_coefficient_mJ_per_K2_per_mol_of_atoms": 1.31, "density_g_per_cm3": 5.83, "volume_Å3_per_atom": 17.99, "magnetic_order": "ferromagnetic", "kind_of_order_is_decided_in_this_method": false, "net_moment_μB_per_formula_unit": 1.65, "dimensions_of_bonding": 3, "is_polar": true, "nearest_neighbours_Å": {"Ti–Si": 2.68, "Ti–Ge": 2.72, "Zr–Si": 2.8, "Zr–Ge": 2.81}, "neighbours": {"Zr1": "4 Si at 2.80 Å, 1 Ge at 2.85 Å, 4 Ti at 3.23 Å and 4 Zr at 3.41 Å", "Zr2": "4 Ge at 2.81 Å, 1 Si at 2.81 Å, 4 Ti at 3.30 Å and 4 Zr at 3.41 Å", "Ti": "2 Si at 2.68 Å, 4 Ti at 2.70 Å, 2 Ge at 2.72 Å and 4 Zr (2 at 3.23 and 2 at 3.30 Å) [distorted cuboctahedron]", "Ge": "4 Ti at 2.72 Å and 5 Zr (4 at 2.81 and 1 at 2.85 Å)", "Si": "4 Ti at 2.68 Å and 5 Zr (4 at 2.80 and 1 at 2.81 Å)"}, "shortest_distances_of_other_pairs_Å": {"Ge–Ge": 3.82, "Si–Si": 3.82}, "lowest_mixture_of_other_formulas": [{"formula": "Zr3Ti3Ge2Si", "space_group": "P-62m", "share_of_atoms": 0.75, "formation_energy_eV_per_atom": -0.849, "structure_is_from": "OQMD"}, {"formula": "ZrTiSi", "space_group": "P-62m", "share_of_atoms": 0.25, "formation_energy_eV_per_atom": -0.842, "structure_is_from": "OQMD"}], "energy_above_that_mixture_meV_per_atom": 16}, "structure": {"cell": {"a": 3.823, "c": 7.384}, "sites": [["Zr", "1a", 0, 0, 0], ["Zr", "1b", 0.5, 0.5, 0.2823], ["Ti", "2c", 0.5, 0, 0.6472], ["Ge", "1a", 0, 0, 0.3857], ["Si", "1b", 0.5, 0.5, 0.9016]], "relaxed_in": "r²SCAN", "before_relaxation": {"source": "a calculated one from the Open Quantum Materials Database", "space_group": "P4mm", "cell": {"a": 3.807, "c": 7.412}, "sites": [["Zr", "1a", 0, 0, 0], ["Zr", "1b", 0.5, 0.5, 0.2839], ["Ti", "2c", 0.5, 0, 0.6494], ["Ge", "1a", 0, 0, 0.3867], ["Si", "1b", 0.5, 0.5, 0.9038]]}}, "notes_on_the_results": {"notes": ["The formation energy is relative to ω-Zr (lower in r²SCAN than its usual form), ω-Ti (lower in r²SCAN than its usual form), diamond Ge and diamond Si.", "The magnetic order is undecided, since the lowest states are too close to rank with confidence."]}, "run_times": {"relaxation_and_ground_state": ["The learned potential PET-MAD, first guess at the structure, which DFT may not use (6 atoms): 15 s on 4 vCPUs (AMD EPYC).", "r²SCAN single point, 8 runs: from 10 s (6 atoms, 100 k-points, spin-polarised) to 32 s (6 atoms, 800 k-points, spin-polarised) on 4 vCPUs (AMD EPYC), summing to 2.6 min.", "r²SCAN single point, 8 runs (spin-polarised): from 9 s (12 atoms, 200 k-points, light settings) to 42 s (24 atoms, 200 k-points) on 16 vCPUs (AMD EPYC), summing to 3.1 min.", "r²SCAN relaxation, 3 runs (spin-polarised): from 14 s (6 atoms, 384 k-points, 5 steps) to 56 s (24 atoms, 5×5×5 k-mesh, 6 steps) on 16 vCPUs (AMD EPYC), summing to 2.1 min.", "r²SCAN single point, 2 runs (spin-polarised, light settings): 68 s (12 atoms, 200 k-points) and 84 s (6 atoms, 400 k-points) on 4 vCPUs (AMD EPYC).", "r²SCAN single point with band energies (6 atoms, 800 k-points, bands at 205 k-points, spin-polarised): 13 s on 16 vCPUs (AMD EPYC).", "Together these used 1.8 vCPU-hours."]}}